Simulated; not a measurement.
{"formula": "Ba2Pt4Zn5", "space_group": "Fmmm", "property": "optical response and colour of a metal", "method": {"name": "r²SCAN", "program": "dft", "known_error": "In our tests on 21 metals, its reflectance near 633 nm missed the measured one by 4 percentage points in the median, but by 19 to 28 in copper, TiN and AuAl₂, and in an earlier test by 38 in VN."}, "notes": ["The spectrum is that of independent particles, without local fields or spin–orbit coupling. The free electrons' damping isn't calculated, but taken as 0.1 eV. The transitions between bands are smeared by 0.1 eV, and their lifetimes, which would smooth peaks and dips, are left out.", "A reflectance is a flat surface's at normal incidence, and the colour is that of its mirror reflection in daylight. They and ε are means over polarisations. The film is free-standing and has that mean ε, and the sunlight is AM1.5G. The sphere is far smaller than the wavelength, and a value for a range is a mean over photon energy.", "The lowest plasmon is taken as the first energy at which ε₁ rises through zero with an ε₂ under 2, or under 5 if that zero is sharp. The strongest peak of energy loss can lie far higher. Over 8 eV ε₁ often grazes zero, so the plasmon can be many eV wide, and another zero could have counted. Its energy hasn't been tested against measurement."], "values": {"unscreened_plasma_energy_of_free_electrons_eV": 3.05, "least_unscreened_plasma_energy_over_polarisations_eV": 2.1, "polarisation_of_plasmon_and_onset": "along c", "lowest_plasmon_eV": 20.63, "interband_onset_eV": null, "reflectance_percent": {"450 nm": 48, "550 nm": 55, "633 nm": 56, "650 nm": 56}, "permittivity_at_633_nm": {"ε1": -3.4, "ε2": 18}, "interband_ε2": {"0.5 eV": 79, "0.75 eV": 47, "1 eV": 40, "1.25 eV": 27, "1.5 eV": 21, "2 eV": 17, "3 eV": 8.9, "5 eV": 4.9}, "plasmonic_quality_−ε1/ε2_at_633_nm": 0.19, "colour_CIELAB": {"L*": 79, "a*": -1, "b*": 6, "C*": 6}, "sunlight_absorbed_by_an_opaque_piece_percent": 41, "daylight_through_a_10_nm_film_percent": 31, "width_of_hyperbolic_range_eV": 0.0, "absorption_of_a_small_sphere_in_water_um2_per_um3": {"400 to 700 nm": 22, "700 to 1350 nm": 5.6}, "mean_interband_ε2_from_800_to_2500_nm": 39}, "structure": {"cell": {"a": 5.764, "b": 10.588, "c": 15.008}, "sites": [["Ba", "8i", 0, 0, 0.3497], ["Pt", "16m", 0, 0.1566, 0.1249], ["Zn", "4a", 0, 0, 0], ["Zn", "8e", 0.25, 0.25, 0], ["Zn", "8f", 0.25, 0.25, 0.25]], "relaxed_in": "r²SCAN", "starting_structure": "a calculated one from the Alexandria database"}, "ground_state": {"method": "r²SCAN", "program": "dft", "energy_above_hull_meV_per_atom": 54, "magnetic_order": "none"}, "notes_on_the_results": {"notes": ["The free electrons' plasma energy is 3.05 eV (2.1 along a, 2.4 along b and 4.2 along c). The plasmon is given for light polarised along c, where the crystal conducts best. That polarisation's ε₁ first rises through zero at 6.66 eV, but with an ε₂ of 2.4 that is too damped to count as a plasmon. With such a loss a zero counts only if its width is under a fifth of its energy, and this one's width is 5.42 eV. The lowest zero that is sharp, or has little loss, is the plasmon at 20.63 eV.", "For light polarised along c, the ε₂ of the transitions between bands is already over 1 at 0.3 eV, the lowest energy that is looked at, so no onset is given. A clear window, in which it stays under 1 just above the plasmon, is looked for only where the plasmon lies under 5 eV.", "At 633 nm, by axis, ε is 0.15 + 19i along a, −2.3 + 18i along b and −8.1 + 17i along c. Depending on the polarisation, it reflects 53% along a, 54% along b and 62% along c, a contrast of 9 points.", "The absorption of a small sphere of it in water has no strong, clear peak between 0.5 and 5 eV, but rises to 90 μm² per μm³ by 5 eV. The sphere's plasmon needs ε₁ near −3.5 and a small ε₂.", "From 4.00 eV to 5.59 eV, ε₁ is negative for one polarisation and positive for another, and that is the widest of several such stretches. But to count as hyperbolic it has to be larger in size than ε₂ in both, and no such range is 0.05 eV wide. Within that stretch it comes nearest at 4.72 eV, where ε is −0.80 + 5.3i along a, 1.2 + 5.1i along b and −3.4 + 5.2i along c."]}, "run_times": {"this_property": ["r²SCAN single point with independent-particle optics (11 atoms, 256 k-points, 128-point k-mesh for the optics, 173 bands, k·p interpolation between the k-points): 2.6 min on 4 vCPUs (AMD EPYC)."]}}